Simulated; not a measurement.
{"formula": "CsPaTe2", "space_group": "R-3m", "property": "band gap", "method": {"name": "HSE06, without phonons or spin–orbit coupling", "program": "dft", "known_error": "In our tests HSE06 left no gap in two magnets that are measured to have one of about 1 eV or more."}, "notes": ["The calculation keeps the crystal's symmetry, so it could miss a gap that needs orbitals or charges to order, or atoms to pair.", "The remaining notes are on the crystal's structure and ground state.", "Few compounds of Pa have been made, so a missing competing phase is likelier than usual.", "A partly filled 5f shell has several states in r²SCAN, and a calculation can end in one that is up to 0.1 eV per atom above the lowest, with another gap and another ranking of the magnetic orders. In our tests, r²SCAN's volumes for metals with moments on uranium, plutonium or americium ran from 6% too small to 15% too large.", "The ground state's moments on protactinium are the spins alone, without the orbital moments that spin–orbit coupling brings. The real moments on protactinium, and their order, may be quite different, and in many such metals they vanish.", "DFT can miss strong correlation in the 5f bands of protactinium, so the real states at the Fermi level may be quite different.", "r²SCAN+rVV10 can give a metal moments that are too large, or that the real one lacks, and can choose the wrong order."], "caution": "The crystal's structure or ground state is in some doubt; see the notes after the results.", "values": {"band_gap_eV": 0.0}, "structure": {"cell": {"a": 4.452, "c": 27.306}, "sites": [["Cs", "3a", 0, 0, 0], ["Pa", "3b", 0, 0, 0.5], ["Te", "6c", 0, 0, 0.2332]], "relaxed_in": "r²SCAN+rVV10", "starting_structure": "a calculated one from the Open Quantum Materials Database"}, "ground_state": {"method": "r²SCAN+rVV10", "program": "dft", "energy_above_hull_meV_per_atom": 26, "band_gap_eV": 0.0, "band_gap_with_spin_orbit_eV": 0.0, "magnetic_order": "antiferromagnetic", "kind_of_order_is_decided_in_this_method": false}, "notes_on_the_results": {"notes": ["The remaining notes are on the crystal's structure and ground state.", "The magnetic order is undecided, since the lowest states are too close to rank with confidence.", "A distortion to a lower symmetry strains the crystal by up to 2.3%, which is averaged out in the structure that is given.", "Spin–orbit coupling takes the ground state's density of states at the Fermi level from 0.41 to 0.50 per eV per atom."]}, "run_times": {"this_property": ["HSE06 single point with band energies (8 atoms, 60 k-points, bands at 5 k-points, spin-polarised): 8.6 min on 16 vCPUs (AMD EPYC).", "HSE06 single point with band energies (8 atoms, 60 k-points, bands at 5 k-points, spin-polarised): 23 min on 32 vCPUs (Intel Xeon).", "PBEsol+U single point, 7 runs (8 atoms, 12 k-points, spin-polarised): 41 s to 11 min each on 4 vCPUs (Intel Xeon), summing to 24 min.", "PBEsol+U search for the lowest filling of the orbitals (8 atoms, 12 k-points, spin-polarised, light settings): 8.0 min on 4 vCPUs (Intel Xeon).", "Together these used 17 vCPU-hours."]}}